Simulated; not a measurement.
{"material": "amorphous Ge₁₂Sb₁₁Te₇₇", "family": "selector and phase-change alloys", "design": {"base": "Te", "second": "Ge", "second_percent": 12, "third": "Sb", "third_percent": 11, "fourth": null, "fourth_percent": 0}, "nominal_atomic_percent": {"Ge": 12.0, "Sb": 11.0, "Te": 77.0}, "method": "A learned potential (a NEP) cooled 6 melts of about 100 atoms (starting temperature 1200 K) at 0.7 K/ps, under 0.3 GPa, and another, PET-MAD, annealed them. r²SCAN+rVV10 then relaxed each glass's atoms and volume at 0 K. The melts were cooled under a load, which was chosen to bring six trial glasses near their measured densities. So fast a quench leaves more disorder than a real glass has, and the composition may really crystallise or unmix. VASP then calculated the cells in r²SCAN+rVV10 at one k-point, without spin. A cell counts as relaxed if no force is over 0.15 eV/Å. A learned potential proposes how the ions follow a strain or a field, and directions in which it slides are pinned. That can leave one cell's modulus a fifth too high. The moduli are Voigt's averages, an upper bound. Neighbours are counted within 0.4 Å of the sum of their covalent radii but not across four-membered rings, and their means are over the atoms. The mean bond length averages each kind of bond's median. The formation energy is from the elements' crystals and molecules, whose runs had their own cutoff and k-meshes, with no correction. The electrons' responses are plain r²SCAN's. The spectrum is of independent electrons on a finer mesh, with the empty bands raised by HSE06's shift. Tauc's line is fitted where α is 100,000 to 400,000 per cm. The index is at 1550 nm, from that spectrum alone. The index leaves out the defects' absorption, below the Tauc gap or under 0.25 eV in r²SCAN. A nearly gapless cell's index can be a fifth from the others'.", "check_against_measurements": {"summary": "Against measurements on chalcogenide films and glasses, this method's mean error, and its root-mean-square error in a change, were: density 3% low and 4% (32 cases, and 1 with no value); Young's modulus 14% low and 20% (32 cases); index 7% high and 11% (18 cases); dielectric constant κ 4% high and 24% (8 cases, and 2 with no value); Tauc gap 22% low and 29% (27 cases). Over amorphous materials of all sorts, they were 1% high and 2% for 50 bond lengths, and 1% high and 13% for 53 coordination numbers. Between like materials the Tauc gap did no better than predicting no change. There were too few cases to judge dielectric constant κ. No formation energy or thermal conductivity was compared.", "properties": {"density": {"bar": "met", "least_change_taken_as_resolved": "10%"}, "Young's modulus": {"bar": "missed, with an error in a change of 20%, against a bar of 13% and 44% for predicting no change", "least_change_taken_as_resolved": "22%"}, "refractive index": {"bar": "missed, with an error in a change of 11%, against a bar of 3.5% and 22% for predicting no change", "least_change_taken_as_resolved": "13%"}, "mean bond length": {"bar": "missed, with an error in a change of 2.7% among films, against a bar of 2% and 22% for predicting no change", "least_change_taken_as_resolved": "4%"}, "mean coordination number": {"bar": "missed, with an error in a change of 13% (15% among films), against a bar of 10% and 69% for predicting no change", "least_change_taken_as_resolved": "17%"}}, "failed": {"Tauc gap, between like materials": "an error in a change of 29%, against a bar of 9% and 24% for predicting no change"}}, "remarks": ["Tauc's line is fitted to the cells' mean r²SCAN spectrum of independent electrons, raised by that much, where α is 100,000 to 400,000 cm⁻¹."], "density_g_per_cm3": {"mean": 5.657, "standard_error": 0.012, "cells": 6}, "youngs_modulus_gpa": {"mean": 19.843, "standard_error": 0.44, "cells": 6}, "refractive_index": {"mean": 4.865, "standard_error": 0.137, "cells": 4}, "tauc_gap_ev": {"mean": 0.488, "standard_error": 0.039, "cells": 4}, "mean_coordination": {"mean": 2.594, "standard_error": 0.033, "cells": 6}, "mean_bond_length_angstrom": {"mean": 2.804, "standard_error": 0.008, "cells": 6}, "formation_energy_ev_per_atom": {"mean": 0.065, "standard_error": 0.001, "cells": 6}, "reuss_lower_bound_on_youngs_modulus_gpa": 18.02, "neighbours": {"Ge": {"Ge": {"number": 0.111, "median_distance_angstrom": 2.564}, "Sb": {"number": 0.069, "median_distance_angstrom": 2.742}, "Te": {"number": 3.569, "median_distance_angstrom": 2.643}}, "Sb": {"Ge": {"number": 0.076, "median_distance_angstrom": 2.742}, "Te": {"number": 3.333, "median_distance_angstrom": 2.918}}, "Te": {"Ge": {"number": 0.557, "median_distance_angstrom": 2.643}, "Sb": {"number": 0.477, "median_distance_angstrom": 2.918}, "Te": {"number": 1.262, "median_distance_angstrom": 2.864}}}, "spectrum": {"note": "Near and below the gap it includes the defect states that so fast a quench leaves.", "photon_energy_ev": [0.5, 1.0, 1.5, 2.0, 2.5, 3.0, 3.5], "epsilon_2": [11.349, 10.604, 16.763, 20.684, 20.165, 16.96, 13.399]}, "notes_on_the_results": {"remarks": ["Cell 1 gave no response to a field. Its gap in r²SCAN is under 0.25 eV, which is too narrow for a finite field.", "Cell 2 gave no response to a field. Its gap in r²SCAN is under 0.25 eV, which is too narrow for a finite field.", "Cell 3 gave no response to a field. Its gap in r²SCAN is under 0.25 eV, which is too narrow for a finite field.", "Cell 4 gave no response to a field. The electrons didn't reach self-consistency.", "HSE06's highest filled and lowest empty levels at Γ, which may be a defect's, lie 0.52, 0.31, 0.51, 0.58 eV apart in the cells. It puts the six levels on each side of the gap 0.27 eV further apart, on average, than r²SCAN does.", "The cells' own indices are 4.566, 4.886, 4.791, 5.211, and those cells' mean density is 5.654 g/cm³.", "These cells' mean spectrum absorbs at the index's wavelength (α is about 70,000 cm⁻¹), so that figure is the real part."]}, "run_times": ["melt and quench on a learned NEP in LAMMPS, and an anneal on PET-MAD-S 1.6, 6 runs (97 to 103 atoms): 749 to 1,166 s each on 4 vCPUs (AMD EPYC).", "r²SCAN+rVV10 relaxation in VASP, 6 runs (97 to 103 atoms): 1,113 to 3,934 s each on 16 vCPUs (AMD EPYC, Intel Xeon).", "a step, with no result, 4 runs: 94 to 7,049 s each on 16 vCPUs (AMD EPYC, Intel Xeon).", "r²SCAN+rVV10 elastic constants in VASP, 6 runs (97 to 103 atoms): 988 to 2,369 s each on 16 vCPUs (AMD EPYC, Intel Xeon).", "HSE06 levels in VASP, 4 runs (97 to 103 atoms): 182 to 395 s each on 16 vCPUs (AMD EPYC, Intel Xeon).", "r²SCAN optical spectrum in VASP, 4 runs (97 to 103 atoms): 410 to 1,068 s each on 16 vCPUs (AMD EPYC, Intel Xeon)."]}